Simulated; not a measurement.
{"formula": "EuOs2P2", "space_group": "I4/mmm", "property": "Mössbauer parameters", "of": {"nucleus": "151Eu"}, "method": {"name": "r²SCAN", "program": "dft", "known_error": "In our tests its isomer shifts missed 26 measured ones by 1.3 mm/s on average, of a range of 14."}, "notes": ["The parameters are for atoms at rest. Velocities are for the γ ray of 21.54 keV. The coupling is eQVzz, for the ground level's tabulated quadrupole moment Q of +903 mb (Stone, IAEA, INDC(NDS)-0833, 2021).", "The isomer shift is against EuF₃, from the density at the nucleus by a straight line that is fitted to the measured shifts of 26 sites. It spreads the shifts of Eu(II) about half as widely again as they are measured. For Eu(III) it has held only in oxides and a fluoride. Beside Cl and Br, r²SCAN left that ion partly divalent, and its shift 4 mm/s too low. We haven't compared this nucleus's calculated couplings with measured ones.", "Spin–orbit coupling is left out, which can move the gradients at and beside Eu and Os. In our tests it moved some heavy elements' by next to nothing, and Bi's in Bi₂Se₃ by over half.", "The gradients are those of the magnetic state, whose order, uneven filling of the orbitals or slight distortion can give a site a gradient or an asymmetry that the structure's symmetry forbids.", "In a metal, Eu that is really trivalent or of intermediate valence can come out too nearly divalent, with a shift that is several mm/s too low.", "The remaining notes are on the crystal's structure and ground state.", "A real form can lie above another if it is made at high pressure or temperature. DFT can also misrank two forms, as r²SCAN puts rutile above anatase, and hcp Co above bcc.", "r²SCAN puts Eu's filled 4f levels too high, which narrows the gap of a compound of divalent Eu or closes it, and its volume can be 5% too small.", "r²SCAN can choose the wrong magnetic order in a metal."], "caution": "The crystal's structure or ground state is in some doubt; see the notes after the results.", "values": {"sites": {"Eu": {"isomer_shift_mm_per_s": -10.0, "quadrupole_coupling_mm_per_s": -11.59, "Vzz_1e21_V_per_m2": -9.22, "asymmetry": 0, "Vzz_axis": "along c"}}}, "structure": {"cell": {"a": 4.055, "c": 10.739}, "sites": [["Eu", "2a", 0, 0, 0], ["Os", "4d", 0, 0.5, 0.25], ["P", "4e", 0, 0, 0.3562]], "relaxed_in": "r²SCAN", "starting_structure": "a calculated one from the Materials Project"}, "ground_state": {"method": "r²SCAN", "program": "dft", "energy_above_hull_meV_per_atom": 8, "magnetic_order": "ferromagnetic"}, "notes_on_the_results": {"notes": ["No hyperfine field is given, since in our tests at Eu and Gd its contact part was 3 to 8 times the whole measured field.", "The remaining notes are on the crystal's structure and ground state.", "The crystal lies 8 meV per atom above another structure of this formula, one from our own calculations in space group Fddd."]}, "run_times": {"this_property": ["r²SCAN single point with electric field gradients (5 atoms, 4,608 k-points, spin-polarised): 36 s on 16 vCPUs (AMD EPYC).", "r²SCAN single point with electric field gradients (5 atoms, 2,048 k-points, spin-polarised): 44 s on 4 vCPUs (AMD EPYC).", "Together these used 13 vCPU-minutes."]}}